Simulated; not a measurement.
{"formula": "Sc3AuCN", "space_group": "P-3m1", "property": "magnetic ground state among collinear orders", "method": {"name": "r²SCAN", "program": "dft", "known_error": "On metals with no moment on V to Ni or in an f shell in our tests, it told rightly whether a magnet has a net moment or is an antiferromagnet in 4 of 7, gave moments to 7 of 18 that have no magnetic order, and made weak magnets' moments several times too large. Its competing phases and elements may have used any of our builds. Put on one zero, their energies agreed within 0.13 meV per atom in nine of ten, but about one magnetic run in fifty ended in another state."}, "notes": ["The moments are spins alone, and a site's is that within a sphere whose radius is about 0.4 of its atom's shortest bond.", "A label such as Sc2 counts that element's sites, in the structure's order.", "The values leave out spin–orbit coupling."], "caution": "Some of these results are doubtful; see the notes after them.", "values": {"magnetic_order": "antiferromagnetic", "kind_of_order_is_decided_in_this_method": true, "net_moment_μB_per_formula_unit": 0.0, "site_moments_μB": {"Sc2": [0.01, -0.01], "Sc3": [0.1, -0.1], "Sc4": [0.03, -0.03], "Au": [0.02, -0.02], "N": [0.01, -0.01]}, "list_of_orders": [{"order": "an opposed order", "energy_meV_per_magnetic_atom": -7.6}, {"order": "the ground state's order (spins opposed in all of the Sc3–Sc3 pairs at 5.26 Å)", "energy_meV_per_magnetic_atom": -5.3}, {"order": "parallel spins", "energy_meV_per_magnetic_atom": 0}]}, "structure": {"cell": {"a": 3.308, "c": 18.853}, "sites": [["Sc", "1a", 0, 0, 0], ["Sc", "1b", 0, 0, 0.5], ["Sc", "2d", "1/3", "2/3", 0.13], ["Sc", "2d", "1/3", "2/3", 0.3661], ["Au", "2c", 0, 0, 0.2429], ["C", "2d", "1/3", "2/3", 0.5766], ["N", "2d", "1/3", "2/3", 0.9299]], "relaxed_in": "r²SCAN", "starting_structure": "a calculated one from the Open Quantum Materials Database"}, "ground_state": {"method": "r²SCAN", "program": "dft", "energy_above_hull_meV_per_atom": 96}, "notes_on_the_results": {"notes": ["By their coarse meshes of k-points, the list's energies can be several meV off.", "Spins are parallel out to 3.31 Å, and opposed in all of the Sc3–Sc3 pairs at 5.26 Å and in none at 5.73 Å. Each spin is spread over several atoms or lies between them. The spin density's absolute value adds up to 0.50 μB per formula unit, and the moments within atomic spheres, without their signs, to 0.17. The state that counts as parallel spins has a net moment of 0.42 μB per formula unit. DFT often gives a metal weak moments that the real one lacks, so this one's may not be real.", "This is the lowest state found from 13 collinear starts. The list's distances and energies, per magnetic atom, are from rougher runs with fewer k-points, on the structure relaxed from parallel spins. With the full k-points, and relaxed only where that promised a gain, this state lies 8.5 meV per magnetic atom below parallel spins. Relaxing this order promised next to no gain, so its structure is the one to which the parallel start relaxed. Most of the moment lies outside the spheres of the atoms that count as magnetic, so these energies aren't couplings between those atoms' spins. The list leaves out the starts that lost their opposed spins, or that were compared only on other k-points, and some higher states. With the full k-points, the start that is lowest in the list ends 1.6 meV per magnetic atom above this order, before either is relaxed. On the structure relaxed from parallel spins, this order lies 8.5 meV per magnetic atom below them with the full k-points, and 8.4 below them with a finer mesh. The atoms that count as magnetic here are 1/3 of the Sc."]}}